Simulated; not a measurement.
{"formula": "Rb6Ba4Cu12Se13", "space_group": "Im-3", "property": "spin–orbit splittings at the band edges", "method": {"name": "r²SCAN with spin–orbit coupling", "program": "dft", "known_error": "In our tests on 11 semiconductors with no atom heavier than tellurium, r²SCAN's split-off energies were typically 5% under the measured ones (in Carrier and Wei, arXiv:cond-mat/0403409), while its gaps are usually too narrow, and its spin splittings have had only one test against measurement (Sakano et al., arXiv:1205.3005)."}, "notes": ["The bands, and so the gap, were made self-consistent with spin–orbit coupling, with no atom moved.", "The crystal has an inversion, which with time reversal keeps every level twofold, so no band's spins are split.", "The remaining notes are on the crystal's structure and ground state.", "r²SCAN+rVV10 puts Cu's and Ag's filled d levels too high, so such a compound's gap is typically 0.6 to 1.1 eV too narrow, and can close."], "values": {"r²SCAN_gap_without_the_coupling_eV": 1.07, "r²SCAN_gap_with_the_coupling_eV": 1.03, "valence_top_at": "Γ", "conduction_bottom_at": "Γ", "valence_split_off_energy_eV": 0.098, "valence_spin_splitting_meV": 0, "valence_spin_splitting_coefficient_α_eV_Å": 0, "conduction_spin_splitting_meV": 0, "conduction_spin_splitting_coefficient_α_eV_Å": 0}, "structure": {"cell": {"a": 12.062}, "sites": [["Rb", "12e", 0.1485, 0, 0.5], ["Ba", "8c", 0.25, 0.25, 0.25], ["Cu", "24g", 0, 0.1956, 0.1018], ["Se", "2a", 0, 0, 0], ["Se", "24g", 0, 0.1593, 0.2956]], "relaxed_in": "r²SCAN+rVV10", "starting_structure": "a measured one from the Crystallography Open Database"}, "ground_state": {"method": "r²SCAN+rVV10", "program": "dft", "energy_above_hull_meV_per_atom": 26, "magnetic_order": "none"}, "notes_on_the_results": {"notes": ["Without the coupling, the valence edge at Γ is a threefold level. With it, the edge there is fourfold, counting spins, and a twofold level lies 98 meV lower, which is the split-off energy.", "Without the coupling, the conduction edge isn't a threefold level that lies clear of the other bands, so it gets no split-off energy."]}, "run_times": {"this_property": ["r²SCAN single point (35 atoms, 3×3×3 k-mesh): 23 s on 4 vCPUs (AMD EPYC).", "r²SCAN single point (35 atoms, 4×4×4 k-mesh): 15 s on 16 vCPUs (AMD EPYC).", "r²SCAN single point with band energies (35 atoms, 3×3×3 k-mesh, bands at 8 k-points): 19 s on 16 vCPUs (AMD EPYC).", "r²SCAN single point with band energies (35 atoms, 3×3×3 k-mesh, bands at 2 k-points): 24 s on 4 vCPUs (AMD EPYC).", "r²SCAN+SOC single point with band energies (35 atoms, 3×3×3 k-mesh, with a search for the band edges over many further k-points): 69 s on 16 vCPUs (AMD EPYC).", "Together these used 31 vCPU-minutes."]}}